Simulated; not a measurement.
{"formula": "ThSc2", "space_group": "R-3m", "property": "Bader charges", "method": {"name": "r²SCAN, with Bader's analysis of the density", "program": "our DFT code", "known_error": "In our tests on over 100 crystals, our DFT code's and VASP's mean charges of an element differed by 0.01 e in the median, and by about 0.3 e at most, in perchlorates, where our DFT code's match a calculation with all the electrons."}, "notes": ["A Bader charge is not an oxidation state: in a salt it's usually smaller, and in an alloy it also counts how the atoms share the space.", "Our own script averages the atoms' charges, and gives any maximum of the density on a bond between two like atoms of a non-metal or metalloid to those atoms.", "Electrons between the atoms, as in an electride, count as an atom's unless the density has a maximum there.", "The values leave out spin–orbit coupling."], "values": {"mean_charges_e": {"Th": -1.38, "Sc": 0.69}, "mean_basin_volumes_Å3": {"Th": 42.3, "Sc": 19.5}}, "structure": {"cell": {"a": 3.44, "c": 23.791}, "sites": [["Th", "3a", 0, 0, 0], ["Sc", "6c", 0, 0, 0.2207]], "relaxed_in": "r²SCAN", "starting_structure": "a calculated one, made by putting other elements into a structure from the Materials Project or the Crystallography Open Database and relaxing it with the learned potential PET-OMat"}, "ground_state": {"method": "r²SCAN", "program": "our DFT code", "energy_above_hull_meV_per_atom": 31, "magnetic_order": "none"}, "run_times": {"this_property": ["Our DFT code, r²SCAN single point with Bader charges (3 atoms, 3,200 k-points): 11 s on 4 vCPUs (AMD EPYC)."]}}